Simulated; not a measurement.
{"material": "amorphous C₅₁Si₃₂N₁₇ at 2.909 g/cm³", "family": "covalent amorphous films", "design": {"base": "C", "second": "Si", "second_percent": 32, "third": "N", "third_percent": 17, "fourth": null, "fourth_percent": 0, "packing": 100}, "nominal_atomic_percent": {"C": 51.0, "N": 17.0, "Si": 32.0}, "method": "One cell of this glass, which learned potentials quenched from the melt and DFT then relaxed. One cell's values scatter about the glass's. Springs hindered gas molecules from forming while it was hot, and where there is Si they also hinder any O from bonding to C or H. The density is an input. So fast a quench leaves far more dangling bonds than a real film has, and the composition may really crystallise or unmix. VASP then calculated the cells in r²SCAN+rVV10 at one k-point, without spin. A cell counts as relaxed if no force is over 0.15 eV/Å. A learned potential proposes how the ions follow a strain or a field, and directions in which it slides are pinned. That can leave one cell's modulus a fifth too high. The moduli are Voigt's averages, an upper bound. Neighbours are counted within 0.4 Å of the sum of their covalent radii but not across four-membered rings, and their means are over the atoms other than hydrogen. The mean bond length averages each kind of bond's median, and leaves out bonds to hydrogen. The formation energy is from the elements' crystals and molecules, whose runs had their own cutoff and k-meshes, with no correction. The electrons' responses are plain r²SCAN's. The spectrum is of independent electrons on a finer mesh, with the empty bands raised by HSE06's shift. The index is at 633 nm, from ε∞ in a finite field, with that spectrum's dispersion. A defect's absorption can pull a cell's index below √ε∞.", "check_against_measurements": {"summary": "Against measurements on deposited films, at their measured densities, this method's mean error, and its root-mean-square error in a change, were: Young's modulus 15% high and 31% (9 cases, and 4 with no value); index 31% high and 76% (10 cases, and 7 with no value); dielectric constant κ 4% low and 23% (13 cases, and 1 with no value). Over amorphous materials of all sorts, they were 1% high and 2% for 50 bond lengths, and 1% high and 13% for 53 coordination numbers. The index did no better than predicting no change. No formation energy or thermal conductivity was compared.", "properties": {"Young's modulus": {"bar": "missed, with an error in a change of 31%, against a bar of 22% and 143% for predicting no change", "least_change_taken_as_resolved": "37%"}, "dielectric constant κ": {"bar": "missed, with an error in a change of 23%, against a bar of 15% and 40% for predicting no change", "least_change_taken_as_resolved": "27%"}, "mean bond length": {"bar": "missed, with an error in a change of 2.7% among films, against a bar of 2% and 22% for predicting no change", "least_change_taken_as_resolved": "4%"}, "mean coordination number": {"bar": "missed, with an error in a change of 13% (15% among films), against a bar of 10% and 69% for predicting no change", "least_change_taken_as_resolved": "17%"}}, "failed": {"refractive index": "an error in a change of 76%, against a bar of 3.5% and 18% for predicting no change"}}, "atoms_in_the_cell": {"C": 49, "N": 16, "Si": 31}, "density_g_per_cm3": 2.909, "youngs_modulus_gpa": 312.396, "mean_coordination": 3.562, "mean_bond_length_angstrom": 1.734, "formation_energy_ev_per_atom": 0.021, "pressure_gpa": 1.982, "bulk_modulus_gpa": 202.149, "shear_modulus_gpa": 125.719, "failures": [], "structure_from_the_learned_potential": {"cubic_cell_side_angstrom": 9.868, "positions_angstrom": {"C": [[4.519, 0.938, 2.172], [5.469, 1.906, 0.112], [5.523, 5.178, 4.825], [4.838, 7.475, 2.316], [6.736, 1.383, 3.117], [9.276, 5.473, 1.407], [9.282, 4.916, 5.482], [4.486, 0.882, 5.559], [1.901, 6.958, 2.271], [1.954, 8.697, 4.96], [9.116, 2.518, 4.567], [6.07, 2.41, 3.992], [6.186, 8.219, 5.236], [2.564, 3.623, 5.096], [3.63, 6.128, 9.058], [0.546, 2.451, 4.555], [8.432, 3.147, 1.235], [0.959, 3.568, 1.29], [8.28, 4.509, 1.61], [8.939, 9.232, 4.768], [9.726, 2.684, 1.141], [4.671, 4.867, 9.451], [7.102, 4.7, 2.402], [3.428, 3.094, 1.158], [1.852, 2.394, 4.44], [3.619, 7.079, 6.184], [2.157, 2.815, 1.616], [8.354, 3.685, 5.196], [0.688, 4.968, 1.195], [3.089, 7.641, 4.882], [3.434, 8.657, 9.828], [0.465, 7.264, 2.819], [1.615, 6.112, 0.935], [1.92, 4.82, 4.524], [5.968, 4.986, 1.756], [8.801, 6.272, 4.797], [3.326, 0.212, 2.689], [2.787, 5.508, 0.274], [7.475, 1.013, 6.282], [0.623, 5.136, 4.532], [5.92, 5.351, 0.3], [4.466, 2.059, 1.225], [0.591, 7.266, 0.306], [0.005, 6.293, 3.916], [5.686, 0.402, 2.73], [9.459, 7.11, 1.461], [5.082, 2.143, 4.897], [4.147, 7.409, 9.54], [3.555, 4.376, 0.465]], "N": [[5.783, 9.34, 7.945], [8.853, 5.657, 8.3], [4.231, 3.586, 7.133], [6.982, 7.922, 0.141], [9.459, 2.91, 7.669], [2.213, 2.157, 7.763], [0.875, 0.455, 9.528], [6.846, 3.717, 7.894], [8.497, 8.383, 7.802], [7.401, 8.019, 2.9], [6.321, 6.565, 7.601], [8.267, 0.256, 1.041], [1.377, 7.792, 7.82], [1.609, 4.978, 7.503], [0.664, 0.377, 2.617], [0.442, 0.377, 6.915]], "Si": [[5.824, 8.552, 3.358], [4.69, 0.311, 9.017], [3.257, 8.35, 1.856], [7.882, 2.759, 6.862], [7.189, 1.665, 1.269], [2.007, 1.444, 2.834], [9.864, 0.851, 1.1], [7.843, 7.807, 4.552], [4.439, 3.743, 5.427], [7.132, 5.314, 8.521], [5.413, 6.695, 6.067], [2.793, 6.172, 3.678], [2.614, 6.435, 7.511], [8.076, 0.982, 4.441], [0.545, 8.924, 3.757], [9.805, 4.612, 7.31], [1.763, 9.176, 6.693], [8.814, 9.597, 6.579], [0.668, 1.573, 8.08], [6.858, 8.082, 8.312], [2.524, 3.612, 6.997], [3.361, 0.922, 7.24], [3.538, 9.532, 4.455], [8.041, 8.393, 1.385], [9.619, 7.201, 8.452], [6.883, 4.11, 4.15], [1.604, 8.739, 9.463], [4.824, 5.711, 3.071], [5.597, 7.12, 0.689], [5.27, 3.393, 8.509], [5.953, 9.807, 6.276]]}}, "structure_relaxed_by_dft": {"cubic_cell_side_angstrom": 9.868, "positions_angstrom": {"C": [[4.521, 0.928, 2.171], [5.528, 1.917, 0.108], [5.506, 5.191, 4.822], [4.824, 7.463, 2.289], [6.733, 1.391, 3.129], [9.267, 5.499, 1.401], [9.282, 4.9, 5.468], [4.472, 0.882, 5.593], [1.889, 6.975, 2.279], [1.961, 8.698, 4.937], [9.119, 2.487, 4.608], [6.063, 2.398, 4.016], [6.197, 8.222, 5.253], [2.543, 3.61, 5.129], [3.635, 6.132, 9.071], [0.551, 2.419, 4.559], [8.425, 3.181, 1.216], [0.951, 3.588, 1.278], [8.274, 4.536, 1.628], [8.939, 9.222, 4.784], [9.715, 2.716, 1.116], [4.66, 4.858, 9.448], [7.093, 4.718, 2.41], [3.422, 3.078, 1.13], [1.862, 2.417, 4.406], [3.636, 7.123, 6.203], [2.142, 2.815, 1.564], [8.366, 3.681, 5.163], [0.681, 4.982, 1.192], [3.116, 7.628, 4.865], [3.459, 8.698, 9.809], [0.458, 7.276, 2.82], [1.623, 6.122, 0.95], [1.919, 4.828, 4.52], [5.956, 4.958, 1.742], [8.796, 6.267, 4.8], [3.319, 0.235, 2.673], [2.797, 5.515, 0.295], [7.465, 0.997, 6.312], [0.62, 5.152, 4.541], [5.927, 5.338, 0.29], [4.455, 2.024, 1.202], [0.606, 7.273, 0.317], [0.0, 6.301, 3.92], [5.695, 0.387, 2.738], [9.468, 7.133, 1.469], [5.081, 2.137, 4.936], [4.146, 7.446, 9.493], [3.561, 4.38, 0.477]], "N": [[5.78, 9.323, 7.961], [8.859, 5.648, 8.31], [4.236, 3.599, 7.155], [6.99, 7.918, 0.137], [9.459, 2.887, 7.675], [2.225, 2.15, 7.796], [0.839, 0.444, 9.514], [6.856, 3.7, 7.882], [8.504, 8.364, 7.794], [7.381, 8.005, 2.895], [6.33, 6.547, 7.602], [8.238, 0.279, 1.035], [1.382, 7.785, 7.819], [1.609, 4.973, 7.53], [0.642, 0.39, 2.607], [0.458, 0.368, 6.902]], "Si": [[5.801, 8.541, 3.364], [4.725, 0.338, 9.047], [3.25, 8.359, 1.847], [7.885, 2.732, 6.858], [7.187, 1.711, 1.277], [1.996, 1.46, 2.796], [9.844, 0.87, 1.09], [7.839, 7.809, 4.544], [4.434, 3.747, 5.438], [7.134, 5.293, 8.527], [5.429, 6.695, 6.068], [2.8, 6.165, 3.662], [2.62, 6.431, 7.504], [8.075, 0.964, 4.479], [0.543, 8.934, 3.758], [9.809, 4.595, 7.327], [1.787, 9.168, 6.674], [8.818, 9.59, 6.585], [0.675, 1.558, 8.079], [6.866, 8.065, 8.306], [2.532, 3.609, 7.03], [3.384, 0.928, 7.271], [3.58, 9.508, 4.44], [8.034, 8.412, 1.392], [9.618, 7.198, 8.468], [6.866, 4.112, 4.154], [1.61, 8.744, 9.453], [4.836, 5.706, 3.048], [5.602, 7.12, 0.671], [5.283, 3.365, 8.515], [5.952, 9.792, 6.289]]}}, "run_times": ["melt and quenches on learned NEPs in LAMMPS, and an anneal on PET-MAD-S 1.6, 6 runs (96 to 104 atoms): 3,031 to 7,478 s each on 4 vCPUs (AMD EPYC, Intel Xeon).", "r²SCAN+rVV10 relaxation in VASP, 5 runs (96 to 104 atoms): 294 to 382 s each on 16 vCPUs (AMD EPYC, Intel Xeon).", "r²SCAN response to a field in VASP, 2 runs (96 to 104 atoms): 1,110 to 1,178 s each on 16 vCPUs (AMD EPYC, Intel Xeon).", "r²SCAN+rVV10 force constants in VASP, 2 runs (96 to 104 atoms): 561 to 647 s each on 16 vCPUs (AMD EPYC).", "r²SCAN+rVV10 elastic constants in VASP, 5 runs (96 to 104 atoms): 437 to 980 s each on 16 vCPUs (AMD EPYC, Intel Xeon).", "HSE06 levels in VASP, 3 runs (96 to 104 atoms): 82 to 200 s each on 16 vCPUs (AMD EPYC, Intel Xeon).", "r²SCAN optical spectrum in VASP, 3 runs (96 to 104 atoms): 276 to 413 s each on 16 vCPUs (AMD EPYC, Intel Xeon).", "r²SCAN response to a field in VASP, with no result: 51 s on 16 vCPUs (AMD EPYC)."]}